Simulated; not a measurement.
{"formula": "TiS3", "space_group": "P2_1/m", "property": "relaxed structure and ground state", "method": {"name": "vdW-DF3-opt2", "program": "VASP 6.6.1", "in_general": "The crystal is relaxed with density functional theory in VASP, a plane-wave PAW code, using vdW-DF3-opt2, a nonlocal van der Waals functional, with spin. DFT starts from a learned potential's guess (PET-MAD or PET-OMat) where that lies near the starting structure, and from the starting structure too where the guess goes far. A few collinear magnetic orders are tried wherever a moment survives, and the relaxation keeps the starting symmetry unless such an order lowers it. All this is at 0 K, for perfectly ordered crystals, without zero-point energy, spin–orbit coupling or a Hubbard U. VASP gives the energies, forces and stresses, and our own optimiser moves the atoms and the cell, with the stress corrected for the finite cutoff."}, "values": {"volume_Å3_per_atom": 18.22, "density_g_per_cm3": 3.28, "formation_energy_eV_per_atom": -1.097, "band_gap_eV": 0.26, "least_direct_gap_eV": 0.28, "magnetic_order": "none"}, "structure": {"cell": {"a": 4.958, "b": 3.388, "c": 8.747, "beta": 97.25}, "sites": [["Ti", "2e", 0.216, 0.25, 0.3458], ["S", "2e", 0.0326, 0.25, 0.824], ["S", "2e", 0.6185, 0.25, 0.8287], ["S", "2e", 0.7381, 0.25, 0.4488]], "relaxed_in": "vdW-DF3-opt2", "starting_structure": "a measured one from the Crystallography Open Database", "before_relaxation": {"space_group": "P2_1/m", "cell": {"a": 4.948, "b": 3.379, "c": 8.748, "beta": 97.62}, "sites": [["Ti", "2e", 0.2128, 0.25, 0.349], ["S", "2e", 0.0386, 0.25, 0.8236], ["S", "2e", 0.6117, 0.25, 0.827], ["S", "2e", 0.7399, 0.25, 0.4486]]}}, "measured": ["Measured at 293 K: a = 4.948 Å, b = 3.379 Å, c = 8.748 Å and β = 97.62° (Lipatov et al., Nanoscale, 2015; COD 1520546). The relaxed volume is 0.5% larger. In the measured cell, the relaxed fractional coordinates put every atom within 0.04 Å of its measured place."], "notes_on_the_results": {"notes": ["Relaxed TiS₃: space group P2_1/m, 8 atoms in the primitive cell, 18.22 Å³ per atom, 3.28 g/cm³", "Neighbours: Ti has 8 S at 2.46 to 2.64 Å. S1 has 1 S at 2.06 Å and 2 Ti at 2.48 Å. S2 has 1 S at 2.06 Å and 2 Ti at 2.49 Å. S3 has 4 Ti (2 at 2.46, 1 at 2.63 and 1 at 2.64 Å). The shortest Ti–Ti distance is 3.39 Å.", "The strongest bonds, judged by their lengths, form layers, and the shortest contact between those is S–S at 3.56 Å.", "Formation energy: −1.097 eV per atom, from ω-Ti (space group P6/mmm; vdW-DF3-opt2 puts this form 12 meV per atom lower than hcp Ti) and orthorhombic S₈ (space group Fddd).", "Magnetism: no moments. No lower state came from starting with parallel or opposed spins.", "Band gap (vdW-DF3-opt2): 0.26 eV, indirect, from Γ to the zone-boundary point k = (0, 0, 0.5). The least direct gap is 0.28 eV, at the zone-boundary point k = (0, 0, 0.5). Here k is in the reciprocal axes of the conventional cell."]}, "run_times": {"this_calculation": ["VASP, vdW-DF3-opt2 single point, 4 runs (8 atoms): from 28 s (72 k-points, light settings) to 88 s (144 k-points) on 16 vCPUs (AMD EPYC), summing to 3.6 min.", "The learned potential PET-OMat, finite-difference Hessian to precondition DFT's relaxation, 2 runs (8 atoms): 8 to 11 s each on 4 vCPUs (AMD EPYC).", "VASP, vdW-DF3-opt2 relaxation, 2 runs (8 atoms): 3.0 min (150 k-points, 3 steps) and 6.8 min (72 k-points, 7 steps) on 16 vCPUs.", "VASP, vdW-DF3-opt2 single point with band energies (8 atoms, 150 k-points, bands at 277 k-points): 3.2 min on 16 vCPUs (AMD EPYC).", "Together these used 4.4 vCPU-hours."]}}